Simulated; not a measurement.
{"formula": "C4H14Br4N2Pb", "space_group": "P-1", "property": "surface energy and band edges", "of": {"face": "(-1 1 1)", "termination": "Br, with HBr at 0.22 Å, 4 H at 0.70 Å, H2Br at 0.89 Å, H at 1.02 Å, C at 1.10 Å, HBr at 1.20 Å, N at 1.33 Å and C2NH3 at 1.59 Å beneath it as cut"}, "method": {"name": "r²SCAN+rVV10 on a slab, with HSE06 for the band edges that are marked so", "program": "dft", "known_error": "In our tests on ten faces, ionisation energies were on average 0.4 eV off in HSE06 and 0.8 in r²SCAN, and up to 1.1 and 1.7 too low (MgO), and seven faces' affinities 0.3 and 0.4 eV off on average, and up to 0.9 and 1.2; the surface energy is untested."}, "notes": ["Layers, chains or molecules can stay where the learned potential left them, with forces under the limit, so the outer atoms' moves are unsure.", "The slab is bare and stoichiometric. A learned potential (PET-OMat) chose its cut and starting positions, from which r²SCAN+rVV10 relaxed it, with its middle held. A reconstruction may have been missed.", "The remaining notes are on the crystal's structure and ground state.", "Without spin–orbit coupling, the gap in r²SCAN+rVV10 of a halide of Tl or Pb is typically about 10% too narrow.", "With spin–orbit coupling a gap in r²SCAN+rVV10 is usually too narrow, so it needn't be nearer the real one than the gap without."], "structure": {"cell": {"a": 7.983, "b": 8.365, "c": 10.508, "alpha": 78.48, "beta": 70.29, "gamma": 89.08}, "sites": [["N", "2i", 0.0865, 0.4929, 0.7442], ["N", "2i", 0.3509, 0.9966, 0.2641], ["H", "2i", 0.0285, 0.4693, 0.2754], ["H", "2i", 0.0743, 0.3673, 0.7712], ["H", "2i", 0.0918, 0.5397, 0.8263], ["H", "2i", 0.1325, 0.734, 0.5108], ["H", "2i", 0.2127, 0.8001, 0.6296], ["H", "2i", 0.2217, 0.947, 0.2948], ["H", "2i", 0.2583, 0.4647, 0.551], ["H", "2i", 0.3443, 0.1209, 0.2342], ["H", "2i", 0.3631, 0.5318, 0.6574], ["H", "2i", 0.3624, 0.034, 0.4509], ["H", "2i", 0.4268, 0.9515, 0.1797], ["H", "2i", 0.4495, 0.7097, 0.3589], ["H", "2i", 0.4291, -0.0092, 0.6744], ["H", "2i", 0.4734, 0.2394, 0.5163], ["Pb", "1a", 0, 0, 0], ["Pb", "1e", 0.5, 0.5, 0], ["C", "2i", 0.2419, 0.7231, 0.5525], ["C", "2i", 0.2495, 0.5471, 0.6211], ["C", "2i", 0.4202, 0.7817, 0.4395], ["C", "2i", 0.4324, 0.9623, 0.3748], ["Br", "2i", 0.0635, 0.1137, 0.6966], ["Br", "2i", 0.2138, 0.7077, 0.9406], ["Br", "2i", 0.2925, 0.3885, 0.3002], ["Br", "2i", 0.3343, 0.206, 0.9478]], "relaxed_in": "r²SCAN+rVV10", "starting_structure": "a measured one from the Crystallography Open Database", "slab": {"atoms": 250, "thickness_A": 23.4, "surface_cell": {"a": 11.66, "b": 12.05, "gamma": 100.3}}}, "values": {"surface_energy_J_per_m2": 0.23, "ionisation_energy_eV": 6.08, "electron_affinity_eV": 3.2, "ionisation_energy_hse06_eV": 6.32, "electron_affinity_hse06_eV": 3.07, "gap_at_face_eV": 2.88, "tensile_surface_stress_averaged_over_directions_N_per_m": 0.0, "outer_atoms_move_out_from_slab_middle_A": {"Br": 0.0}}, "ground_state": {"method": "r²SCAN+rVV10", "program": "dft", "energy_above_hull_meV_per_atom": 49, "magnetic_order": "none"}, "notes_on_the_results": {"notes": ["The cut breaks 1.4 Pb–Br (3.01 Å) bonds per nm², besides 2.9 H–Br (2.29 to 2.46 Å) contacts, for the two new faces together.", "The values leave out spin–orbit coupling, which takes the crystal's gap from 2.88 to 2.08 eV, and can move both band edges.", "Another cut of this face gives 0.26 J/m²."]}, "run_times": {"this_property": ["The learned potential PET-OMat, first guess at the structure, which DFT may not use (50 atoms): 15 s on 4 vCPUs (AMD EPYC).", "The learned potential PET-OMat, screening and relaxations of candidate slabs, 5 runs: from 9 s (at most 128 atoms) to 17 min (at most 128 atoms, 9 faces) on 16 vCPUs, summing to 44 min.", "r²SCAN+rVV10 relaxation in a fixed cell, 11 runs (cell with vacuum): from 52 s (100 atoms, 6 k-points, 7 steps) to 5.4 min (150 atoms, 4 k-points, 16 steps) on 16 vCPUs (Intel Xeon), summing to 35 min.", "r²SCAN+rVV10 single point, 21 runs: from 8 s (50 atoms, 24 k-points) to 2.5 min (250 atoms, 4 k-points, cell with vacuum) on 16 vCPUs, summing to 15 min.", "r²SCAN+rVV10 single point with band energies, 7 runs: from 8 s (50 atoms, 12 k-points, bands at 1 k-point) to 5.1 min (250 atoms, 4 k-points, bands at 14 k-points, cell with vacuum) on 16 vCPUs (Intel Xeon), summing to 19 min.", "HSE06 single point with band energies (50 atoms, 18 k-points, bands at 1 k-point): 34 s on 32 vCPUs (Intel Xeon).", "HSE06 single point, 5 runs (cell with vacuum): from 79 s to 2.6 min (both of those: 150 atoms, 2 k-points) on 16 vCPUs, summing to 9.0 min.", "Together these used 33 vCPU-hours.", "These runs were for 6 cuts of its faces together."]}}